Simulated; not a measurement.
{"material": "amorphous Co₄₄Fe₃₃B₂₃", "nominal_atomic_percent": {"B": 23.0, "Co": 44.0, "Fe": 33.0}, "how_its_cells_were_made": "The learned potential PET-OMat-S 1.0 cooled 4 melts of about 100 atoms (starting temperature 2300 to 2900 K) at 63 to 80 K/ps, with its pressure corrected to DFT's, to 45% of their starting temperature, and then to 300 K in a few ps. VASP, in r²SCAN at one k-point, with collinear spin from a ferromagnetic start, then relaxed each glass's atoms and volume at 0 K. So fast a quench leaves more disorder than a real glass has, and the composition may really crystallise or unmix.", "cell": "Number 4 of 4. One cell's values scatter about the glass's.", "atoms_in_the_cell": {"B": 23, "Co": 45, "Fe": 34}, "structure": {"method": "A learned potential's quench, relaxed in r²SCAN by VASP.", "cubic_cell_side_angstrom": 10.058, "positions_angstrom": {"B": [[3.03, 3.74, 3.8], [6.0, 2.13, 7.44], [9.96, 0.66, 6.55], [0.73, 4.12, 7.07], [2.34, 0.38, 1.11], [5.6, 0.38, 9.96], [3.31, 3.63, 9.12], [8.95, 1.21, 5.12], [1.55, 8.65, 4.27], [3.85, 2.92, 0.64], [8.59, 2.92, 9.71], [3.54, 7.57, 9.56], [7.84, 4.93, 5.09], [3.91, 9.32, 7.13], [0.52, 7.98, 8.48], [4.95, 6.47, 9.62], [8.19, 8.12, 4.08], [5.56, 5.54, 8.2], [8.16, 6.18, 1.26], [7.63, 9.65, 7.48], [5.29, 7.31, 3.0], [9.88, 8.4, 4.31], [9.63, 1.37, 10.04]], "Co": [[2.47, 2.44, 2.37], [4.87, 7.63, 7.9], [6.57, 3.55, 6.1], [6.35, 4.32, 3.74], [6.16, 5.77, 1.89], [7.22, 8.86, 9.36], [5.01, 5.69, 6.09], [2.44, 2.89, 7.38], [2.96, 8.56, 1.2], [0.35, 2.51, 5.92], [4.83, 9.22, 2.61], [8.78, 4.1, 6.83], [3.2, 7.81, 3.5], [2.96, 6.96, 6.03], [4.62, 3.81, 7.47], [4.47, 0.75, 4.31], [6.72, 8.09, 6.46], [6.93, 3.63, 8.51], [0.76, 6.18, 7.22], [6.71, 0.19, 1.54], [8.14, 2.86, 4.57], [2.85, 9.53, 5.5], [9.99, 4.69, 4.92], [1.36, 4.46, 8.97], [4.12, 1.3, 6.7], [8.58, 9.41, 5.74], [4.71, 2.01, 9.05], [8.88, 9.76, 0.86], [1.73, 6.59, 2.12], [1.14, 9.45, 9.85], [6.79, 6.65, 4.32], [0.57, 1.0, 1.74], [4.52, 3.82, 2.33], [6.98, 6.42, 9.54], [4.22, 1.04, 1.3], [7.19, 5.82, 7.0], [7.65, 4.33, 0.68], [2.56, 0.09, 3.11], [0.02, 5.5, 1.03], [8.13, 1.67, 6.98], [1.63, 6.87, 9.84], [3.96, 6.38, 1.36], [5.0, 4.51, 9.94], [7.3, 7.94, 2.01], [2.41, 8.18, 7.93]], "Fe": [[2.42, 1.98, 4.92], [0.73, 8.75, 2.25], [3.61, 9.85, 9.22], [6.42, 0.92, 5.62], [8.94, 6.75, 5.55], [6.11, 2.57, 0.86], [4.61, 3.15, 4.93], [0.67, 8.51, 6.35], [9.46, 9.9, 8.36], [5.68, 10.05, 7.89], [0.18, 2.44, 3.51], [3.26, 5.72, 8.26], [9.29, 7.61, 0.14], [5.3, 8.37, 0.45], [2.08, 1.98, 9.82], [4.81, 8.15, 5.18], [1.28, 4.53, 3.06], [7.51, 1.21, 9.27], [9.11, 5.07, 8.93], [6.26, 1.84, 3.26], [9.36, 6.79, 2.93], [0.25, 3.27, 0.91], [2.4, 4.6, 5.68], [6.55, 9.26, 4.03], [8.64, 0.12, 3.25], [8.65, 7.6, 7.84], [1.83, 0.58, 7.4], [8.34, 2.09, 1.76], [8.62, 4.5, 2.84], [1.23, 6.67, 4.52], [0.64, 0.32, 4.59], [2.54, 4.56, 0.88], [0.01, 2.4, 8.32], [4.04, 5.67, 3.91]]}}, "density": {"method": "The volume that VASP's r²SCAN gave after the learned potential's quench.", "known_error": "Against 31 measured amorphous metals it was 3% high on average, and its root-mean-square error in a change was 9%.", "g_per_cm3": 7.83}}